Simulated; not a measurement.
{"formula": "MnZnAl2", "space_group": "I-4m2", "property": "magnetic ground state among collinear orders", "method": {"name": "r²SCAN", "program": "dft", "known_error": "On metals of V to Ni other than oxides and halides in our tests, it told rightly whether a magnet has a net moment or is an antiferromagnet in 82 of 96, made strong magnets' net moments 14% too large on average, and gave moments to 13 of 22 that have no magnetic order. Its competing phases and elements may have used any of our builds. Put on one zero, their energies agreed within 0.13 meV per atom in nine of ten, but about one magnetic run in fifty ended in another state."}, "notes": ["The moments are spins alone, and a site's is that within a sphere whose radius is about 0.4 of its atom's shortest bond.", "A label such as Al1 counts that element's sites, in the structure's order.", "Plain r²SCAN's moments in the antiferromagnetic metals that we tested were about right where the measured ones are large, but 1 to 2 μB too high where those are about 2 μB or less. Plain r²SCAN also gives moments, small or large, to many metals that have no magnetic order."], "caution": "Some of these results are doubtful; see the notes after them.", "structure": {"cell": {"a": 3.744, "c": 7.997}, "sites": [["Mn", "2a", 0, 0, 0], ["Zn", "2c", 0, 0.5, 0.25], ["Al", "2b", 0, 0, 0.5], ["Al", "2d", 0, 0.5, 0.75]], "relaxed_in": "r²SCAN", "starting_structure": "a calculated one from the Alexandria database"}, "values": {"magnetic_order": "antiferromagnetic", "kind_of_order_is_decided_in_this_method": true, "net_moment_μB_per_formula_unit": 0.0, "site_moments_μB": {"Mn": [3.05, -3.05], "Al1": [0.1, -0.1]}, "list_of_orders": [{"order": "the ground state's order (spins opposed in none of the Mn–Mn pairs at 3.70 Å and all at 4.81 Å)", "energy_meV_per_magnetic_atom": -222}, {"order": "spins opposed in half of the Mn–Mn pairs at 3.70 Å and 3/4 at 4.81 Å", "energy_meV_per_magnetic_atom": -94}, {"order": "spins opposed in half of the Mn–Mn pairs at 3.70 Å and 1/4 at 4.81 Å", "energy_meV_per_magnetic_atom": -14.5}, {"order": "spins opposed in all of the Mn–Mn pairs at 3.70 Å and half at 4.81 Å", "energy_meV_per_magnetic_atom": -11.5}, {"order": "parallel spins", "energy_meV_per_magnetic_atom": 0}]}, "ground_state": {"method": "r²SCAN", "program": "dft", "energy_above_hull_meV_per_atom": 0}, "notes_on_the_results": {"notes": ["By their coarse meshes of k-points, the list's energies can be several meV off.", "Spins are parallel out to 3.74 Å, and opposed in all of the Mn–Mn pairs at 4.80 Å and in none at 5.30 Å. The spins form alternating (001) layers, 4.0 Å apart.", "This is the lowest state found from seven collinear starts. The list's distances and energies, per Mn, are from rougher runs with fewer k-points, on the structure relaxed from parallel spins. With the two compared states relaxed and with the full k-points, this state lies 230 meV per Mn below parallel spins. The list leaves out further states, from +0.4 up."]}}